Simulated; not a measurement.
{"formula": "AlN", "space_group": "P6_3mc", "property": "Raman spectrum", "method": {"name": "harmonic modes at Γ, from force constants, Born charges and Raman tensors by perturbation theory in r²SCAN, with Placzek's formula for a powder's areas at 532 nm and 300 K, off resonance", "program": "The DFT code for the Raman tensors for the vibrations, the Born charges and the permittivity for the crystal's structure, with our own scripts for the modes, their symmetries and their areas", "known_error": "In our tests on 40 insulators, half of 110 measured Raman lines were met within 1.4%, and nine in ten within 7%; the line of largest area was the one that is measured strongest in 8 of 10 crystals (whose spectra we took from memory), and no efficiency was set against a measured one."}, "notes": ["Strongest means of largest area. Widths aren't calculated, and a narrow line may stand taller.", "Only a few kinds of bond are examined in naming a mode's motion, so it may also stretch others.", "The remaining notes are on the crystal's structure and ground state.", "A crystal with this formula and space group has been made, but this one began from another, predicted structure, and needn't have the same arrangement of atoms.", "The gap in r²SCAN is typically 20 to 30% too narrow, by our tests."], "caution": "Some of these results are doubtful; see the notes after them.", "structure": {"cell": {"a": 3.097, "c": 10.034}, "sites": [["Al", "2a", 0, 0, 0], ["Al", "2b", "1/3", "2/3", 0.2489], ["N", "2a", 0, 0, 0.3105], ["N", "2b", "1/3", "2/3", 0.0605]], "relaxed_in": "r²SCAN", "starting_structure": "a calculated one from the Open Quantum Materials Database"}, "values": {"lines_allowed_by_symmetry": 10, "strongest_line_cm-1": 660, "strongest_line_percent_of_area": 28, "strongest_line_efficiency_1e-9_per_cm_per_sr": 23, "total_efficiency_1e-9_per_cm_per_sr": 82, "lines": [{"frequency_cm-1": 172, "symmetry": "E2", "area_percent_of_strongest": 22, "kinetic_energy_and_motion": "Al 69%, N 31%"}, {"frequency_cm-1": 180, "symmetry": "E2", "area_percent_of_strongest": 18, "kinetic_energy_and_motion": "Al 68%, N 32%"}, {"frequency_cm-1": 243, "symmetry": "E1", "area_percent_of_strongest": 12, "kinetic_energy_and_motion": "Al 71%, N 29%"}, {"frequency_cm-1": 573, "symmetry": "A1", "area_percent_of_strongest": 16, "kinetic_energy_and_motion": "Al 97%"}, {"frequency_cm-1": 647, "symmetry": "A1", "area_percent_of_strongest": 79, "kinetic_energy_and_motion": "N 63%, Al 37%; stretches Al–N"}, {"frequency_cm-1": 657, "symmetry": "E1", "area_percent_of_strongest": 8, "kinetic_energy_and_motion": "N 71%, Al 29%; stretches Al–N"}, {"frequency_cm-1": 660, "symmetry": "E2", "area_percent_of_strongest": 100, "kinetic_energy_and_motion": "N 68%, Al 32%; stretches Al–N"}, {"frequency_cm-1": 667, "symmetry": "E2", "area_percent_of_strongest": 44, "kinetic_energy_and_motion": "N 68%, Al 32%; stretches Al–N"}, {"frequency_cm-1": 670, "symmetry": "E1", "area_percent_of_strongest": 53, "kinetic_energy_and_motion": "N 66%, Al 34%; stretches Al–N"}, {"frequency_cm-1": 742, "symmetry": "A1", "area_percent_of_strongest": 2, "kinetic_energy_and_motion": "N 100%"}], "optical_modes_by_where_symmetry_allows_them": {"Raman": "4E2", "Raman and infrared": "3A1 + 3E1", "neither Raman nor infrared": "4B1"}, "mean_electronic_permittivity": 4.24}, "measured": ["Measured on AlN (zinc blende, F-43m): electronic permittivity 4.2."], "ground_state": {"method": "r²SCAN", "program": "dft", "energy_above_hull_meV_per_atom": 13, "magnetic_order": "none"}, "notes_on_the_results": {"notes": ["The line at 647 cm⁻¹ is 79% as strong as the strongest, so the calculation's error could make them change places.", "For the three strongest lines, the sites with at least 15% of the kinetic energy are: N1 (64%) and Al2 (28%) in the E2 line at 660 cm⁻¹; N1 (37%), Al2 (30%) and N2 (26%) in the A1 line at 647 cm⁻¹; N2 (43%), N1 (23%) and Al1 (22%) in the E1 line at 670 cm⁻¹. An element's sites are numbered in the structure's order.", "Polar modes are given at their transverse frequencies, with only the Raman area that is scattered within about 15 cm⁻¹ of those. Their longitudinal and oblique waves scatter at other frequencies, up to 917 cm⁻¹, and are left out of the lines, the total and the shares.", "A separate calculation of its harmonic spectrum, by frozen waves, found no imaginary mode at its own wavevectors.", "The structure was relaxed with older ones. The vibrations, the Born charges and the permittivity have the older ones too.", "The remaining notes are on the crystal's structure and ground state.", "The crystal lies 13 meV per atom above another structure of this formula, a measured one (COD 9008860) in space group P6_3mc too but with its atoms arranged differently."]}, "run_times": {"this_property": ["r²SCAN DFPT Γ-point phonons, permittivity and Born charges with their ground state (8 atoms, 192 k-points, further k-points of its own for the field's response): 11 s on 16 vCPUs (AMD EPYC).", "r²SCAN DFPT Raman tensors and χ⁽²⁾ with their ground state (8 atoms, 50 k-points, further k-points of its own for the field's response): 32 s on 16 vCPUs (Intel Xeon).", "Together these used 12 vCPU-minutes."]}}